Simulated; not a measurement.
{"formula": "MnTi4S8", "space_group": "C2/m", "property": "magnetic ground state among collinear orders", "method": {"name": "r²SCAN", "program": "dft", "known_error": "On metals of V to Ni other than oxides and halides in our tests, it told rightly whether a magnet has a net moment or is an antiferromagnet in 82 of 96, made strong magnets' net moments 14% too large on average, and gave moments to 13 of 22 that have no magnetic order. Its competing phases and elements may have used any of our builds. Put on one zero, their energies agreed within 0.13 meV per atom in nine of ten, but about one magnetic run in fifty ended in another state."}, "notes": ["The moments are spins alone, and a site's is that within a sphere whose radius is about 0.4 of its atom's shortest bond.", "A label such as Mn2 counts that element's sites, in the structure's order.", "Moments that are too large can reverse the polarisation's sign, as they do in iron.", "In our tests r²SCAN made most magnetic metals' net moments too large, a few by over half. A weak moment can be several times too large, and even a large one may not be real.", "Without a U, r²SCAN can turn an insulating sulfide or selenide with moments into a metal, as r²SCAN did GaV₄S₈ in our tests, though most such metals had no gap in HSE06 either."], "caution": "Some of these results are doubtful; see the notes after them.", "structure": {"cell": {"a": 12.739, "b": 6.861, "c": 11.896, "beta": 108.04}, "sites": [["Mn", "2a", 0, 0, 0], ["Mn", "2d", 0, 0.5, 0.5], ["Ti", "4e", 0.25, 0.25, 0], ["Ti", "4f", 0.25, 0.25, 0.5], ["Ti", "4i", 0.2494, 0, 0.741], ["Ti", "4i", 0.2504, 0, 0.2495], ["S", "4i", 0.1326, 0, 0.8776], ["S", "4i", 0.1352, 0, 0.378], ["S", "4i", 0.3655, 0, 0.1214], ["S", "4i", 0.371, 0, 0.6234], ["S", "8j", 0.1299, 0.2497, 0.6271], ["S", "8j", 0.132, 0.2498, 0.128]], "relaxed_in": "r²SCAN", "starting_structure": "a calculated one from the Alexandria database"}, "values": {"magnetic_order": "ferrimagnetic", "kind_of_order_is_decided_in_this_method": false, "net_moment_μB_per_formula_unit": 0.94, "magnetisation_T": 0.044, "site_moments_μB": {"Mn2": -4.22, "Mn1": 4.27, "Ti3": 0.37, "Ti4": 0.1, "Ti2": 0.31, "Ti1": -0.09}, "spin_polarisation_at_fermi_level_percent": -24, "list_of_orders": [{"order": "the ground state's order (spins opposed in 2/3 of the Mn–Mn pairs at 6.87 Å and 1/3 at 7.23 Å)", "energy_meV_per_magnetic_atom": -0.4}, {"order": "parallel spins on Mn with Ti opposed", "energy_meV_per_magnetic_atom": 0}, {"order": "spins opposed in 2/3 of the Mn–Mn pairs at 6.87 Å and half at 7.23 Å (0.2 μB on only 44% of the Ti)", "energy_meV_per_magnetic_atom": 6.9}, {"order": "spins opposed in 2/3 of the Mn–Mn pairs at 6.87 Å and 2/3 at 7.23 Å (0.3 μB on only 1/4 of the Ti)", "energy_meV_per_magnetic_atom": 22}]}, "ground_state": {"method": "r²SCAN", "program": "dft", "energy_above_hull_meV_per_atom": 27}, "notes_on_the_results": {"notes": ["By their coarse meshes of k-points, the list's energies can be several meV off.", "The polarisation is averaged over about 0.1 eV, and is negative since it favours the minority spin.", "The crystal's relaxation began in space group R-3m with 13 atoms in the primitive cell, and didn't keep that symmetry.", "The crystal lies 27 meV per atom above another structure of this formula, one built by analogy with a form of FeTi₄S₈, in space group C2/m too but with its atoms arranged differently.", "The magnetic order is undecided, since the runs disagree on how the lowest states rank. One of them has a net moment of 0.2 μB per formula unit, and the values are for another. Spins are opposed in all of the Mn1–Mn2 pairs at 6.87 Å and in none of the Mn1–Mn1 pairs at 7.23 Å. The pairs that S bridges at over 140° are Mn–S–Ti at 4.91 Å (180°) and 4.94 Å (177°), all opposed; and Mn–S–Ti at 5.04 Å (176°) and 5.06 Å (175°), all parallel.", "This is the lowest state found from eight collinear starts. The list's distances and energies, per Mn, are from rougher runs with fewer k-points, on the structure relaxed from parallel spins. With the two compared states relaxed and with the full k-points, this state lies 16.4 meV per Mn below the state whose large Mn spins are parallel. The list leaves out further states, from +29 up.", "This order ends lower than in the list, after a relaxation that shifts atoms by up to 0.11 Å.", "The spins lie far apart for so large a coupling. So the final difference probably comes from a distortion or a state that only one of the orders reached."]}}